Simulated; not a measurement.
{"series": "SiH3N(CH3)2* → N(CH3)2* + SiH3* on TaSi₂(10-12)", "what_changes": "the layer that covers the face", "about": "These values are gathered from the members' own records, and the series may have further members that aren't given here. A pair of members is compared in the methods that have both. The methods disagree on it if two put it in opposite orders, each by more than any stated margin, and it's otherwise too close to tell if one is within that margin. Signs are counted likewise. A percentage is null where the mean size is within the margin. Agreement between methods doesn't show that they're right.", "quantities": [{"quantity": "the top above the free molecule, in eV", "methods_and_checks": ["Plane-wave PAW DFT. rev-vdW-DF2 made the structures and vibrations, from starts that learned potentials proposed, and r²SCAN+rVV10, optB88-vdW and RPBE are single points on those structures. optB88-vdW is close kin to rev-vdW-DF2, so their agreement shows little. RPBE has no dispersion, so it binds large fragments too weakly, to the slab and to each other. A star marks what is adsorbed. Energies are electronic, with no zero-point energy unless they say so. PET-MAD ran with D3 dispersion. A covered cell keeps its whole layer, and no barrier to getting through that is counted. Against 15 barriers of small molecules on Ru, Rh, Ir and NiAl, derived from measurements (three are those of functionals that match molecular beams, one of them RPBE), the mean absolute error was 0.41 eV (46% of the mean size) in rev-vdW-DF2, 0.50 (55%) in r²SCAN+rVV10, 0.35 (39%) in optB88-vdW and 0.16 (18%) in RPBE. On average rev-vdW-DF2 put the 7 from the gas 0.56 eV (77%) too low, the 5 splittings on the surface 0.29 eV (31%) too low and the 3 recombinations 0.28 eV (22%) too high. In rev-vdW-DF2, 29 differences between them of over 0.2 eV (0.87 on average) were 58% off, and 86% had the right sign. So rev-vdW-DF2 missed our pass mark (0.2 eV and 25%, with differences under 50% off and 85% right in sign). RPBE met it. Trends between faces are barely tested. No measured case had a halogen, a precursor or a large ligand, or was on Mo or a silicide. That check is of clean faces. Among spectators only two values were checked, water's binding among O on Ru and CO's barrier to burning among O on Rh (with 0.44 of a layer, against the measured 0.5), and the mean absolute error was 0.18 eV (20% of the mean size) in rev-vdW-DF2, 0.33 (37%) in r²SCAN+rVV10, 0.18 (21%) in optB88-vdW and 0.27 (30%) in RPBE. These are too few for a pass."], "members": [{"member": "none", "rev-vdW-DF2": -1.36, "r²SCAN+rVV10": -1.46, "optB88-vdW": -1.17, "RPBE": -0.17}, {"member": "N(CH3)2*, 6 in the cell, or 3.9 a nm²", "note": "Its own record lists doubts. ", "r²SCAN+rVV10": 0.75, "optB88-vdW": 0.8, "RPBE": 2.32}, {"member": "I*, 10 in the cell, or 6.5 a nm²", "note": "Its own record lists doubts. ", "rev-vdW-DF2": 2.42, "r²SCAN+rVV10": 2.64, "optB88-vdW": 2.62, "RPBE": 4.39}, {"member": "Br*, 12 in the cell, or 7.9 a nm²", "note": "Its own record lists doubts. ", "rev-vdW-DF2": 3.07, "r²SCAN+rVV10": 3.25, "optB88-vdW": 3.34, "RPBE": 5.15}, {"member": "CH3*, 12 in the cell, or 7.9 a nm²", "note": "Its own record lists doubts. ", "rev-vdW-DF2": 0.95, "r²SCAN+rVV10": 0.99, "optB88-vdW": 0.97, "RPBE": 2.91}, {"member": "CH3O*, 12 in the cell, or 7.9 a nm²", "note": "On the lowest proposed path DFT couldn't converge this step's saddle, so the barrier is only an estimate, which may be too high or too low. Its own record lists doubts. ", "r²SCAN+rVV10": 0.73, "optB88-vdW": 1.13, "RPBE": 3.1}, {"member": "Cl*, 12 in the cell, or 7.9 a nm²", "note": "Its own record lists doubts. ", "rev-vdW-DF2": -0.03, "r²SCAN+rVV10": 0.11, "optB88-vdW": 0.06, "RPBE": 1.76}, {"member": "Si*, 18 in the cell, or 11.8 a nm²", "note": "Its own record lists doubts.", "rev-vdW-DF2": -0.55, "r²SCAN+rVV10": -0.71, "optB88-vdW": -0.55, "RPBE": 0.39}, {"member": "F*, 24 in the cell, or 15.7 a nm²", "note": "On the lowest proposed path DFT couldn't converge this step's saddle, so the barrier is only an estimate, which may be too high or too low. Its own record lists doubts. ", "r²SCAN+rVV10": 1.21, "optB88-vdW": 1.07, "RPBE": 2.7}, {"member": "Ta*, 27 in the cell, or 17.7 a nm²", "note": "Its own record lists doubts. ", "rev-vdW-DF2": -3.38, "r²SCAN+rVV10": -3.81, "optB88-vdW": -3.3, "RPBE": -2.45}]}]}